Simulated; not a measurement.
{"formula": "La5Sc", "space_group": "R32", "property": "relaxed structure and formation energy", "method": {"name": "r²SCAN", "program": "dft", "known_error": "On alloys and other crystals with few anions or none in our tests, it missed measured formation enthalpies by 0.05 eV per atom and volumes by 1.5% on average. Its competing phases and elements may have used any of our builds. Put on one zero, their energies agreed within 0.13 meV per atom in nine of ten, but about one magnetic run in fifty ended in another state."}, "notes": ["The hull is built from a list of measured and predicted phases of these elements, in the same method. Most of those were relaxed by a learned potential and then loosely by DFT, which in a few left the potential's cell as it was.", "In our tests the cohesive energies of 22 transition metals missed by 0.4 eV per atom on average, and a compound carries its elements' errors in proportion.", "The states at the Fermi level are averaged over about 0.1 eV.", "A label such as La1 counts that element's sites, in the structure's order.", "The formation energy is relative to double hcp La and hcp Sc (ferromagnetic in r²SCAN, unlike the real metal; the moments lower that metal by about 40 meV per Sc atom).", "r²SCAN can give a metal moments that are too large, or that the real one lacks, and can choose the wrong order."], "values": {"formation_energy_eV_per_atom": 0.028, "energy_above_hull_meV_per_atom": 28, "cohesive_energy_eV_per_atom": 3.92, "band_gap_eV": 0.0, "states_at_fermi_level_per_eV_per_atom": 1.1, "unenhanced_sommerfeld_coefficient_mJ_per_K2_per_mol_of_atoms": 2.6, "density_g_per_cm3": 5.77, "volume_Å3_per_atom": 35.44, "magnetic_order": "antiferromagnetic", "kind_of_order_is_decided_in_this_method": true, "net_moment_μB_per_formula_unit": 0.0, "dimensions_of_bonding": 3, "is_polar": false, "nearest_neighbours_Å": {"La–La": 3.48, "La–Sc": 3.57}, "neighbours": {"La1": "9 La (3 at 3.62, 3 at 3.78 and 3 at 3.82 Å) and 3 Sc at 3.74 Å [anticuboctahedron]", "La2": "10 La (8 at 3.48 to 3.82 and 2 at 4.29 Å) and 2 Sc at 3.57 Å", "Sc": "12 La (6 at 3.57 and 6 at 3.74 Å) [anticuboctahedron]"}, "lowest_mixture_of_other_formulas": [{"formula": "La", "share_of_atoms": 0.833}, {"formula": "Sc", "share_of_atoms": 0.167}], "energy_above_that_mixture_meV_per_atom": 28}, "structure": {"cell": {"a": 6.456, "c": 17.676}, "sites": [["La", "6c", 0, 0, 0.1495], ["La", "9d", 0.3832, 0, 0], ["Sc", "3b", 0, 0, 0.5]], "relaxed_in": "r²SCAN", "before_relaxation": {"source": "a calculated one from the Alexandria database", "space_group": "R32", "cell": {"a": 6.407, "c": 17.529}, "sites": [["La", "6c", 0, 0, 0.1539], ["La", "9d", 0.3767, 0, 0], ["Sc", "3b", 0, 0, 0.5]]}}, "notes_on_the_results": {"notes": ["DFT reaches this structure both by itself and after a learned potential has taken the relaxation's first steps. No distortion of lower symmetry was looked for, except any that an order of spins or orbitals brings, so the crystal may be unstable against one.", "Another structure of this formula, one from Alexandria in space group Cmmm, lies 7 meV per atom above the crystal."]}, "run_times": {"relaxation_and_ground_state": ["The learned potential PET-MAD, first guess at the structure, which DFT may not use (6 atoms): 10 s on 4 vCPUs (AMD EPYC).", "r²SCAN single point, 10 runs (6 atoms): from 9 s (200 k-points, light settings) to 63 s (196 k-points, spin-polarised, light settings) on 4 vCPUs, summing to 3.6 min.", "r²SCAN single point, 4 runs (spin-polarised, light settings): from 21 s (12 atoms, 100 k-points) to 82 s (6 atoms, 196 k-points) on 16 vCPUs (AMD EPYC), summing to 2.7 min.", "r²SCAN relaxation, 5 runs (6 atoms): from 16 s (6×6×6 k-mesh, 3 steps) to 43 s (108 k-points, spin-polarised, 4 steps) on 4 vCPUs, summing to 2.5 min.", "r²SCAN relaxation, 4 runs: from 17 s (6 atoms, 432 k-points, 6 steps) to 48 s (12 atoms, 108 k-points, spin-polarised, 6 steps) on 16 vCPUs (AMD EPYC), summing to 2.2 min.", "r²SCAN single point with band energies (12 atoms, 256 k-points, bands at 68 k-points, spin-polarised): 67 s on 16 vCPUs (AMD EPYC).", "Together these used 2.0 vCPU-hours."]}}